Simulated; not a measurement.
{"formula": "Zn2SiO5", "space_group": "Imm2", "property": "Raman spectrum", "method": {"name": "harmonic modes at Γ, from force constants, Born charges and Raman tensors by perturbation theory in r²SCAN, with Placzek's formula for a powder's areas at 532 nm and 300 K, off resonance", "program": "The DFT code, with our own scripts for the modes, their symmetries and their areas", "known_error": "In our tests on 40 insulators, half of 110 measured Raman lines were met within 1.4%, and nine in ten within 7%; the line of largest area was the one that is measured strongest in 8 of 10 crystals (whose spectra we took from memory), and no efficiency was set against a measured one."}, "notes": ["Strongest means of largest area. Widths aren't calculated, and a narrow line may stand taller.", "Only a few kinds of bond are examined in naming a mode's motion, so it may also stretch others.", "Stability away from Γ wasn't calculated.", "The remaining notes are on the crystal's structure and ground state.", "The gap in r²SCAN is typically 20 to 30% too narrow, by our tests."], "caution": "Some of these results are doubtful; see the notes after them.", "structure": {"cell": {"a": 7.686, "b": 11.125, "c": 5.078}, "sites": [["Zn", "8e", 0.2222, 0.1541, 0], ["Si", "4d", 0, 0.1376, 0.488], ["O", "2a", 0, 0, 0.3782], ["O", "2b", 0, 0.5, 0.629], ["O", "4c", 0.3471, 0, 0.9613], ["O", "4d", 0, 0.1431, 0.8072], ["O", "8e", 0.1733, 0.1996, 0.3665]], "relaxed_in": "r²SCAN", "starting_structure": "a calculated one from the Alexandria database"}, "values": {"lines_allowed_by_symmetry": 45, "strongest_line_cm-1": 894, "strongest_line_percent_of_area": 35, "strongest_line_efficiency_1e-9_per_cm_per_sr": 38, "total_efficiency_1e-9_per_cm_per_sr": 110, "lines": [{"frequency_cm-1": 102, "symmetry": "B1", "area_percent_of_strongest": 10, "kinetic_energy_and_motion": "Zn 58%, O 40%"}, {"frequency_cm-1": 105, "symmetry": "A2", "area_percent_of_strongest": "<1", "kinetic_energy_and_motion": "Zn 89%"}, {"frequency_cm-1": 120, "symmetry": "A2", "area_percent_of_strongest": "<1", "kinetic_energy_and_motion": "O 85%; turns Si₂O₇ groups"}, {"frequency_cm-1": 128, "symmetry": "B2", "area_percent_of_strongest": "<1", "kinetic_energy_and_motion": "Zn 60%, O 28%"}, {"frequency_cm-1": 134, "symmetry": "A1", "area_percent_of_strongest": 3, "kinetic_energy_and_motion": "O 92%; shifts O₃ groups"}, {"frequency_cm-1": 139, "symmetry": "A2", "area_percent_of_strongest": "<1", "kinetic_energy_and_motion": "Zn 89%"}, {"frequency_cm-1": 155, "symmetry": "B2", "area_percent_of_strongest": 5, "kinetic_energy_and_motion": "O 52%, Zn 40%"}, {"frequency_cm-1": 163, "symmetry": "B1", "area_percent_of_strongest": "<1", "kinetic_energy_and_motion": "O 84%"}, {"frequency_cm-1": 165, "symmetry": "A2", "area_percent_of_strongest": "<1", "kinetic_energy_and_motion": "Zn 91%"}, {"frequency_cm-1": 172, "symmetry": "B1", "area_percent_of_strongest": 5, "kinetic_energy_and_motion": "O 62%, Zn 35%"}, {"frequency_cm-1": 173, "symmetry": "A1", "area_percent_of_strongest": 2, "kinetic_energy_and_motion": "Zn 59%, O 37%"}, {"frequency_cm-1": 200, "symmetry": "B2", "area_percent_of_strongest": "<1", "kinetic_energy_and_motion": "O 57%, Zn 38%"}, {"frequency_cm-1": 200, "symmetry": "B1", "area_percent_of_strongest": "<1", "kinetic_energy_and_motion": "Zn 58%, O 42%"}, {"frequency_cm-1": 214, "symmetry": "A1", "area_percent_of_strongest": 7, "kinetic_energy_and_motion": "O 52%, Zn 42%; bends Si₂O₇ groups"}, {"frequency_cm-1": 225, "symmetry": "A1", "area_percent_of_strongest": 1, "kinetic_energy_and_motion": "Zn 83%"}, {"frequency_cm-1": 227, "symmetry": "B2", "area_percent_of_strongest": "<1", "kinetic_energy_and_motion": "Zn 53%, O 46%"}, {"frequency_cm-1": 236, "symmetry": "B1", "area_percent_of_strongest": "<1", "kinetic_energy_and_motion": "O 55%, Zn 39%"}, {"frequency_cm-1": 279, "symmetry": "A1", "area_percent_of_strongest": 2, "kinetic_energy_and_motion": "O 50%, Zn 39%"}, {"frequency_cm-1": 302, "symmetry": "B1", "area_percent_of_strongest": "<1", "kinetic_energy_and_motion": "O 72%, Zn 28%; shifts O₃ groups"}, {"frequency_cm-1": 304, "symmetry": "B2", "area_percent_of_strongest": 1, "kinetic_energy_and_motion": "O 76%, Zn 17%; bends Si₂O₇ groups"}, {"frequency_cm-1": 333, "symmetry": "A1", "area_percent_of_strongest": 12, "kinetic_energy_and_motion": "O 89%; bends Si₂O₇ groups"}, {"frequency_cm-1": 359, "symmetry": "B2", "area_percent_of_strongest": 1, "kinetic_energy_and_motion": "O 41%, Si 37%, Zn 22%"}, {"frequency_cm-1": 376, "symmetry": "A2", "area_percent_of_strongest": "<1", "kinetic_energy_and_motion": "O 60%, Si 35%; bends Si₂O₇ groups"}, {"frequency_cm-1": 423, "symmetry": "B1", "area_percent_of_strongest": "<1", "kinetic_energy_and_motion": "O 76%, Si 15%; stretches Zn–O"}, {"frequency_cm-1": 430, "symmetry": "B2", "area_percent_of_strongest": "<1", "kinetic_energy_and_motion": "O 57%, Si 36%; bends Si₂O₇ groups"}, {"frequency_cm-1": 478, "symmetry": "A1", "area_percent_of_strongest": 1, "kinetic_energy_and_motion": "O 85%; bends Si₂O₇ groups"}, {"frequency_cm-1": 502, "symmetry": "B2", "area_percent_of_strongest": "<1", "kinetic_energy_and_motion": "O 91%; stretches Zn–O"}, {"frequency_cm-1": 502, "symmetry": "A2", "area_percent_of_strongest": 10, "kinetic_energy_and_motion": "O 90%; turns O₃ groups"}, {"frequency_cm-1": 520, "symmetry": "A2", "area_percent_of_strongest": 2, "kinetic_energy_and_motion": "O 86%; bends Si₂O₇ groups"}, {"frequency_cm-1": 533, "symmetry": "A1", "area_percent_of_strongest": 28, "kinetic_energy_and_motion": "O 87%; bends O₃ groups"}, {"frequency_cm-1": 553, "symmetry": "A1", "area_percent_of_strongest": 4, "kinetic_energy_and_motion": "O 74%, Si 20%; bends Si₂O₇ groups"}, {"frequency_cm-1": 567, "symmetry": "B1", "area_percent_of_strongest": 2, "kinetic_energy_and_motion": "O 94%; bends Si₂O₇ groups"}, {"frequency_cm-1": 572, "symmetry": "A2", "area_percent_of_strongest": "<1", "kinetic_energy_and_motion": "O 92%; bends Si₂O₇ groups"}, {"frequency_cm-1": 573, "symmetry": "B1", "area_percent_of_strongest": 1, "kinetic_energy_and_motion": "O 84%; bends Si₂O₇ groups"}, {"frequency_cm-1": 608, "symmetry": "B2", "area_percent_of_strongest": "<1", "kinetic_energy_and_motion": "O 86%; bends Si₂O₇ groups"}, {"frequency_cm-1": 682, "symmetry": "B1", "area_percent_of_strongest": 20, "kinetic_energy_and_motion": "O 98%; stretches O–O antisymmetrically"}, {"frequency_cm-1": 692, "symmetry": "A1", "area_percent_of_strongest": 17, "kinetic_energy_and_motion": "O 55%, Si 45%; stretches Si–O symmetrically"}, {"frequency_cm-1": 862, "symmetry": "B2", "area_percent_of_strongest": "<1", "kinetic_energy_and_motion": "O 90%; stretches Si–O symmetrically"}, {"frequency_cm-1": 894, "symmetry": "A1", "area_percent_of_strongest": 100, "kinetic_energy_and_motion": "O 100%; stretches O–O symmetrically"}, {"frequency_cm-1": 930, "symmetry": "A1", "area_percent_of_strongest": 24, "kinetic_energy_and_motion": "O 66%, Si 34%; stretches Si–O"}, {"frequency_cm-1": 935, "symmetry": "B1", "area_percent_of_strongest": 7, "kinetic_energy_and_motion": "O 60%, Si 40%; stretches Si–O antisymmetrically"}, {"frequency_cm-1": 945, "symmetry": "B2", "area_percent_of_strongest": 4, "kinetic_energy_and_motion": "O 60%, Si 40%; stretches Si–O antisymmetrically"}, {"frequency_cm-1": 950, "symmetry": "A1", "area_percent_of_strongest": 9, "kinetic_energy_and_motion": "O 65%, Si 35%; stretches Si–O"}, {"frequency_cm-1": 984, "symmetry": "A2", "area_percent_of_strongest": 7, "kinetic_energy_and_motion": "O 60%, Si 40%; stretches Si–O antisymmetrically"}, {"frequency_cm-1": 1077, "symmetry": "B2", "area_percent_of_strongest": "<1", "kinetic_energy_and_motion": "O 82%, Si 18%; stretches Si–O antisymmetrically"}], "optical_modes_by_where_symmetry_allows_them": {"Raman": "9A2", "Raman and infrared": "13A1 + 11B1 + 12B2"}, "mean_electronic_permittivity": 2.75}, "ground_state": {"method": "r²SCAN", "program": "dft", "energy_above_hull_meV_per_atom": 115, "magnetic_order": "none"}, "notes_on_the_results": {"notes": ["In the vibration at 894 cm⁻¹, with the largest move of an atom taken as 0.1 Å, the first-order changes of length include +0.13 Å for O–O (1.45 Å long) and −0.02 to 0.00 Å for Zn–O (1.94 to 1.97 Å long, and changing most at 1.97).", "For the three strongest lines, the sites with at least 15% of the kinetic energy are: O2 (50%) and O3 (49%) in the A1 line at 894 cm⁻¹; O3 (58%) and O5 (17%) in the A1 line at 533 cm⁻¹; O4 (56%) and Si (34%) in the A1 line at 930 cm⁻¹. An element's sites are numbered in the structure's order.", "With a least direct gap of only 2.98 eV in r²SCAN, the Raman strengths are rough, and in our test a gap of 1.2 eV gave ZnO the wrong strongest line. They grow fast as a gap narrows, so any error in the gap shows in them, and a laser of 2.33 eV that is near the real gap, or above it, gives other strengths, by resonance.", "Polar modes are given at their transverse frequencies, with only the Raman area that is scattered within about 15 cm⁻¹ of those. Their longitudinal and oblique waves scatter at other frequencies, up to 1113 cm⁻¹, and are left out of the lines, the total and the shares."]}, "run_times": {"this_property": ["r²SCAN DFPT Γ-point phonons, permittivity and Born charges with their ground state (16 atoms, 72 k-points, further k-points of its own for the field's response): 39 s on 16 vCPUs (AMD EPYC).", "r²SCAN DFPT Raman tensors and χ⁽²⁾ with their ground state (16 atoms, 45 k-points, further k-points of its own for the field's response): 69 s on 16 vCPUs (AMD EPYC).", "Together these used 29 vCPU-minutes."]}}